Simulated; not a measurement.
{"film": "amorphous In–Ga–Zn oxide (In:Ga:Zn = 1:2:1)", "defect": "one added O", "series": "Added O atoms in amorphous In–Ga–Zn oxide (In:Ga:Zn = 1:2:1), from site to site", "method": "Plane-wave PAW DFT in our DFT code, at the one k-point (¼, ¼, ¼) and at the film's own fixed lattice. r²SCAN found the structures, with the middle of a smooth cutoff at 330 eV in the searches and then at 540 eV. HSE06, DD-PBE0 and HISS are single points at those structures, at 510 eV. DD-PBE0 has 1/ε∞ = 0.287 of exact exchange, by the film's calculated ε∞, and HISS is a double range-separated hybrid. An even number of electrons was relaxed without spin, and then tested for a lower magnetic state in r²SCAN, but in the hybrids only at a peroxide's saddles with a narrow gap. \"HSE06, relaxed\" is no single point, but has each structure converged again in HSE06. At each charge DFT relaxed starting structures about the site. Where a first round of those gave a form of the wanted sort, with an even number of electrons, a learned potential proposed more. The lowest form of that sort was taken, which needn't be the lowest in the cell. Where hops were searched, it then settled, step by step, into any lower minimum that it reaches with its charge kept, either over less than 0.2 eV or, if that minimum is no hop away, by a way no higher than its lowest hop. The film wasn't annealed about it. At −2 the added O is an oxide ion like the rest, and is taken to be the one that is left over when all O are matched to the perfect film's sites by the least movement. At 0 two O are bonded, as a peroxide. The first starts lay within about 3.5 Å of the chosen O, and were followed wherever they relaxed to. The charge −1, which has one hole within 4.2 Å of the added O, was searched from their forms. A single hole counts as trapped if two atoms have at least 0.45 of its spin in r²SCAN, by Hirshfeld's moments. r²SCAN tends to spread a hole, and to distort the film too little about it. It may find none where a hybrid would, and the hybrids' single points may bind one too weakly. That, or a missed form, would make the correlation energy U too low. So a hole was also relaxed in HSE06 directly, with the metals pushed back from one O near the defect, and the spin set there. It began from r²SCAN's lowest minimum, or from the form with no hole, and r²SCAN's starts may include its result. In \"HSE06, relaxed\", levels and comparisons between sites take the lower of the two forms, unless that hole went over 4.2 Å away. Where it's over 0.1 eV the lower, those comparisons leave out the other methods' values that involve this charge, as a film's means always do. They leave out those values in every method where HSE06's hole didn't stay at the defect, and r²SCAN's lies over 0.2 eV above one that spread or went elsewhere. A formation energy has the Fermi level at the same method's conduction edge, counts O from ½O₂ at rest, and has Kumagai and Oba's correction for a charge's images. A level (q/q′) is the Fermi level at which those charges' lowest forms tie. Unless they say otherwise, levels are counted from the same method's conduction edge in the perfect cell, with its atoms at rest, so a positive one is in the band. The valence edge is that cell's highest filled level, and a level under it means that the holes would rather be in the band. Two charges' forms may lie at different places, and what is calculated from both then includes the energy of that move. The edges are from a 2×2×2 mesh through Γ. Electrons that spread over more than a quarter of the atoms are the band's, and give no value. Atoms' charges and spins, lengths and harmonic wavenumbers are r²SCAN's, the last with all but the defect's own atoms held. A free energy adds the ideal gases, those atoms' modes and an O₂'s spin states, less the chosen O's three modes for each O of the film that those atoms include or replace, and no other change in the film's vibrations or edges. To see whether the glass itself had relaxed, each of r²SCAN's forms was undone and relaxed, which can miss a gain. A form one hop away wasn't, and may include one. It's the end of a hop that was recorded, and others may end lower. In, Ga and Zn count as bonded to O, F or N within 2.65, 2.35 and 2.5 Å, and to Cl within 0.35 more. Two anions are bonded within 2.1 Å, or 2.3 with Cl. A metal's count of O leaves out an added O₂. Its bond to O is broken or made if it passes that length by 0.15 Å on both sides. Coordinates are in Å from the middle of the defect's anions, or from the O that has most of a lone hole, as are a form's distances to the chosen site and to other forms. The film's change leaves out any atom that is added or taken out, with its bonds.", "film's_making": "The film is modelled by 8 cubic, periodic and stoichiometric cells of 171 atoms, with no surface and no hydrogen of their own. A learned potential cooled each from a melt, at 10 K/ps from 1,900 to 700 K, at no pressure. r²SCAN relaxed the cells to zero pressure, though a cube keeps a shear stress of about 1 GPa, and aged them: it put a vacancy (neutral, and +2) or a proton at each O, or a hydride beside each metal atom, relaxed, undid that and relaxed again, and kept any form that was over 0.04 eV lower with no O–O or metal–metal bond. A wider search can still find lower ones. A sputtered or ALD film isn't made so, and its structure may differ.", "known_errors": "At 30 sites of ten such defects in three compositions, r²SCAN's search was repeated with up to twice the starts and other random shakes. Of their 55 forms, 51 kept their energy within 0.05 eV. The other four differed by 0.3 to 0.5 eV (20 to 35% of r²SCAN's mean gap), two each way, so a search can miss a lower form. In cells four times as large, relaxed again in r²SCAN at the lower cutoff and with no new search, 55 formation energies moved by 0.13 eV, and 39 levels by 0.12 (root mean squares; both about 9% of that gap). Those of charged added O, of two holes and of two trapped electrons moved by up to 0.5. At the same structures, 16 r²SCAN levels differed in VASP by 0.04 eV, and 47 formation energies by 0.08 (root mean squares; 3 and 6% of that gap). From each method's conduction edge, 27 two-electron levels of added O, and of N, F or Cl in an O's place, lay on average 0.60 eV higher in r²SCAN than in the RPA with G₀W₀'s edge, and 0.42 higher in HSE06 (20 and 14% of G₀W₀'s gap). DD-PBE0's and HISS's differed from the RPA's by 2 and 4% of it (root mean squares).", "lab_check": "No energy or level of this defect in an amorphous film was compared with a measurement, so those and their trends with composition are unchecked. We found no sound measured energy of a peroxide of In, Ga or Zn. In crystals, the enthalpies of making Li₂O₂, SrO₂ and BaO₂ from their metals' oxides and O₂ were compared with measured ones, at 298 K and with r²SCAN's harmonic modes. HSE06's were too high by 0.29 eV for each added O (a root mean square; 49% of their size), which misses our bar of 0.2 eV, DD-PBE0's by 49%, HISS's by 41% and r²SCAN's by 27%. HSE06's changes between metals were off by 17% of the measured changes, within our bar of 50%. HSE06's gap of amorphous InGaZnO₄ is 21% under measured ones, and DD-PBE0's and HISS's are 8 to 9% over.", "cell": {"atoms": "In18 Ga36 Zn18 O99", "side_Å": 12.81, "film's_density_g/cm³": 5.66}, "site": "cell 7, site 97, an O that was chosen at random, apart from its cell's others", "cell's_gap_eV": {"r²SCAN": 1.63, "HSE06": 2.77, "DD-PBE0": 3.84, "HISS": 3.74, "HSE06, relaxed": 2.82}, "calculated_static_permittivity_in_the_correction": 12.2, "charges": [{"charge": "0", "starting_structures": "51", "it_is": "a peroxide ion", "bonds": ["O–O at 1.464 Å"], "its_anions": [{"atom": "O", "its_metals_(and_how_many_O_each_has)": "In at 2.11 Å (5 O), In at 2.21 Å (6 O)", "Bader_charge_e": -0.69}, {"atom": "O", "its_metals_(and_how_many_O_each_has)": "Zn at 2.03 Å (4 O), Zn at 2.21 Å (5 O), In at 2.25 Å (6 O)", "Bader_charge_e": -0.7}], "from_the_chosen_site_Å": 3.32, "film's_change": {"furthest_move": "O by 0.80 Å", "move_over_0.5_Å": "1 O", "bonds_broken": "2 In–O, 1 Ga–O and 1 Zn–O", "bonds_made": "2 Zn–O"}, "atoms_within_3.5_Å_xyz": "O -0.08 -0.52 0.51; O 0.08 0.52 -0.51; Zn -1.71 1.47 -0.63; Zn 2.13 1.30 -0.23; In 0.94 -2.33 0.10; In -1.61 -0.42 2.10; In 0.47 -0.07 -2.64; O 1.33 -1.92 -1.94; O 2.56 0.57 1.53; O -0.72 1.35 2.76; O -2.95 0.86 0.78; O 2.63 0.43 -1.95; O 0.50 2.13 -2.54; O -1.86 -2.41 1.45; O -2.07 0.98 -2.50; O 0.49 -1.24 3.12; O -3.05 -1.20 -0.95", "its_own_atoms'_wavenumbers_cm⁻¹": [912, 553, 406, 332, 306, 126], "formation_energy_eV": {"r²SCAN": 0.5, "HSE06": 0.57, "DD-PBE0": 0.53, "HISS": 0.38, "HSE06, relaxed": 0.55}, "to_add_for_a_free_energy_eV": {"against": "0.2 bar of O₂"}}, {"charge": "−1", "starting_structures": "15, of which 12 spread the hole over many atoms", "its_anions": [{"atom": "O", "its_metals_(and_how_many_O_each_has)": "Zn at 2.03 Å (5 O), Ga at 2.03 Å (5 O), Ga at 2.10 Å (5 O), Zn at 2.14 Å (5 O)", "Bader_charge_e": -1.02, "spin": 0.51}], "atoms_with_at_least_0.1_of_the_hole's_spin": [{"atom": "O", "its_metals_(and_how_many_O_each_has)": "Zn at 2.03 Å (5 O), Ga at 2.03 Å (5 O), Ga at 2.10 Å (5 O), Zn at 2.14 Å (5 O)", "Bader_charge_e": -1.02, "spin": 0.51, "is_the_defect's_own_atom": true}, {"atom": "O", "its_metals_(and_how_many_O_each_has)": "Ga at 1.91 Å (5 O), Zn at 1.95 Å (4 O), In at 2.25 Å (6 O)", "Bader_charge_e": -1.13, "spin": 0.32, "from_the_first_Å": 2.35, "is_the_defect's_own_atom": false}], "from_the_chosen_site_Å": 5.95, "film's_change": {"furthest_move": "Zn by 0.77 Å", "move_over_0.5_Å": "1 Zn and 1 O", "bonds_broken": "1 Zn–O"}, "atoms_within_3.5_Å_xyz": "O 0.00 0.00 0.00; Zn -1.39 -1.26 -0.76; Ga 0.52 -1.30 1.48; Ga 0.30 1.15 -1.73; Zn 0.54 1.73 1.15; O 1.86 0.09 -1.44; O 0.27 0.32 2.56; O -0.28 -2.58 0.39; O 0.12 2.65 -0.56; O -1.38 0.57 -2.26; O 2.36 -1.20 1.55; O 2.53 1.66 1.26; O -2.41 -1.18 1.89; O -2.57 2.00 0.58; O -0.82 -2.28 -2.32; Ga 0.65 -3.10 -1.14; In 3.41 0.00 0.19", "formation_energy_eV": {"r²SCAN": 0.17, "HSE06": 0.46, "DD-PBE0": 0.01, "HISS": 0.09, "HSE06, relaxed": 0.4}, "of_which_the_images'_correction_in_r²SCAN_eV": 0.11, "the_hole_as_it_relaxed_in_HSE06_directly,_with_that_method's_lengths_and_spins": {"its_anions": [{"atom": "O", "its_metals_(and_how_many_O_each_has)": "Ga at 2.06 Å (5 O), Zn at 2.06 Å (5 O), Ga at 2.09 Å (5 O), Zn at 2.17 Å (5 O)", "spin": 0.59}], "atoms_with_at_least_0.1_of_the_hole's_spin": [{"atom": "O", "its_metals_(and_how_many_O_each_has)": "Ga at 2.06 Å (5 O), Zn at 2.06 Å (5 O), Ga at 2.09 Å (5 O), Zn at 2.17 Å (5 O)", "spin": 0.59, "is_the_defect's_own_atom": true}, {"atom": "O", "its_metals_(and_how_many_O_each_has)": "Ga at 1.91 Å (5 O), Zn at 1.96 Å (4 O), In at 2.26 Å (6 O)", "spin": 0.33, "from_the_first_Å": 2.26, "is_the_defect's_own_atom": false}], "from_the_chosen_site_Å": 6.0, "from_the_other_charges'_forms_Å": {"0": 8.3, "−2": 0.2}, "film's_change": {"furthest_move": "Zn by 0.77 Å", "move_over_0.5_Å": "1 Zn and 1 O", "bonds_broken": "1 Zn–O", "bonds_made": "1 Zn–O"}, "formation_energy_eV": {"HSE06, relaxed": 0.4}}}, {"charge": "−2", "starting_structures": "48", "it_is": "an oxide ion", "its_anions": [{"atom": "O", "its_metals_(and_how_many_O_each_has)": "Ga at 1.93 Å (5 O), Zn at 1.96 Å (5 O), Ga at 2.01 Å (5 O), Zn at 2.13 Å (5 O)", "Bader_charge_e": -1.33}], "from_the_chosen_site_Å": 5.84, "film's_change": {"furthest_move": "Zn by 0.73 Å", "move_over_0.5_Å": "1 Zn and 1 O", "bonds_broken": "1 Zn–O"}, "atoms_within_3.5_Å_xyz": "O 0.00 0.00 0.00; Ga 0.63 -1.22 1.36; Zn -1.26 -1.28 -0.78; Ga 0.50 1.03 -1.65; Zn 0.65 1.69 1.13; O 0.48 0.34 2.58; O -0.11 -2.64 0.36; O -1.19 0.58 -2.34; O 2.20 0.21 -1.56; O 0.26 2.64 -0.59; O 2.49 -1.20 1.44; O -2.29 -1.18 1.84; O -2.45 2.04 0.54; O -0.65 -2.29 -2.36; O 2.66 1.66 1.21; In -2.90 1.23 -1.29; Ga 0.82 -3.09 -1.20", "its_own_atoms'_wavenumbers_cm⁻¹": [549, 490, 318], "highest_filled_Kohn–Sham_level,_where_it's_over_the_valence_edge_and_lies_at_the_defect,_from_the_conduction_edge_eV": {"r²SCAN": -0.89, "HSE06": -2.04, "DD-PBE0": -3.11, "HISS": -2.97, "HSE06, relaxed": -2.1}, "formation_energy_eV": {"r²SCAN": -0.83, "HSE06": -0.97, "DD-PBE0": -1.89, "HISS": -1.87, "HSE06, relaxed": -1.04}, "of_which_the_images'_correction_in_r²SCAN_eV": 0.47, "to_add_for_a_free_energy_eV": {"against": "0.2 bar of O₂", "100 °C": 0.39}}], "between_the_charges'_forms_in_r²SCAN_Å": {"0 and −1": 8.3, "0 and −2": 8.3, "−1 and −2": 0.2}, "levels_from_the_conduction_edge_eV": {"(0/−2)": {"r²SCAN": -0.67, "HSE06": -0.77, "DD-PBE0": -1.21, "HISS": -1.12, "HSE06, relaxed": -0.8}, "(0/−1)": {"r²SCAN": -0.33, "HSE06": -0.12, "DD-PBE0": -0.52, "HISS": -0.29, "HSE06, relaxed": -0.15}, "(−1/−2)": {"r²SCAN": -1.0, "HSE06": -1.43, "DD-PBE0": -1.9, "HISS": -1.96, "HSE06, relaxed": -1.44}}, "those_levels_over_the_valence_edge_eV": {"(0/−2)": {"r²SCAN": 0.96, "HSE06": 2.0, "DD-PBE0": 2.63, "HISS": 2.62, "HSE06, relaxed": 2.03}, "(0/−1)": {"r²SCAN": 1.3, "HSE06": 2.65, "DD-PBE0": 3.32, "HISS": 3.45, "HSE06, relaxed": 2.67}, "(−1/−2)": {"r²SCAN": 0.62, "HSE06": 1.34, "DD-PBE0": 1.94, "HISS": 1.78, "HSE06, relaxed": 1.38}}, "correlation_energy_U,_the_second_electron's_level_less_the_first's_eV": {"r²SCAN": -0.68, "HSE06": -1.31, "DD-PBE0": -1.38, "HISS": -1.67, "HSE06, relaxed": -1.28}, "stablest_of_these_charges_at_the_conduction_edge,_before_any_hop": {"r²SCAN": "−2", "HSE06": "−2", "DD-PBE0": "−2", "HISS": "−2", "HSE06, relaxed": "−2"}, "those_methods_agree_on_it": true, "notes": ["At charge 0, this is the form into which it settled while its hops were searched, 0.06 eV under the first search's lowest in r²SCAN."], "note_on_the_runs": "A run of rough relaxations has up to four, with the time of all and the steps of the longest.", "run_times": ["rough r²SCAN relaxations of a search, in our DFT code, 48 runs (171 to 172 atoms): 113 to 2,620 s each on 4 vCPUs (AMD EPYC, AMD EPYC 9755, Intel Xeon).", "relaxations with a learned potential, and not DFT, 2 runs (172 atoms): 6 to 7 s each on one shared H100.", "r²SCAN relaxation and single point, in our DFT code, 12 runs (171 to 172 atoms): 149 to 1,213 s each on 8 vCPUs (AMD EPYC, AMD EPYC 9755, Intel Xeon).", "single points in HSE06, DD-PBE0, HISS, with the search for lower states, in our DFT code, 6 runs (172 atoms): 38 to 123 s each on one H100.", "HSE06 relaxation and single point, in our DFT code, 8 runs (172 atoms): 22 to 72 s each on one H100.", "r²SCAN force constants by finite differences, in our DFT code, 5 runs (171 to 172 atoms): 176 to 1,028 s each on 8 vCPUs (AMD EPYC, AMD EPYC 9755, Intel Xeon).", "the molecule O₂ in each method, in our DFT code (2 atoms): 88 s on one H200.", "rough r²SCAN relaxations of a search, in our DFT code (171 atoms): 40 s on 8 vCPUs (AMD EPYC).", "r²SCAN relaxation and single point, in our DFT code (171 atoms): 12 s on one H200.", "single points in HSE06, DD-PBE0, HISS, with the search for lower states, in our DFT code (171 atoms): 53 s on one H200.", "HSE06 relaxation and single point, in our DFT code (171 atoms): 22 s on one H200.", "single points in r²SCAN, HSE06, DD-PBE0, HISS, with the search for lower states, in our DFT code (171 atoms): 122 s on one H200.", "single points in HSE06, with the search for lower states, in our DFT code (171 atoms): 40 s on one H200."]}